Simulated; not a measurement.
{"formula": "Na2CdGe2S6", "space_group": "Cc", "property": "relaxed structure and ground state", "method": {"name": "r²SCANh", "program": "dft", "in_general": "The crystal is relaxed with density functional theory in a plane-wave PAW code, using r²SCANh, a hybrid of r²SCAN with a tenth of exact exchange, with spin. DFT starts from a learned potential's guess (PET-MAD or PET-OMat) where that lies near the starting structure, and from the starting structure too where the guess goes far. A few collinear magnetic orders are tried wherever a moment survives, and the relaxation keeps the starting symmetry unless such an order lowers it. All this is at 0 K, for perfectly ordered crystals, without zero-point energy, spin–orbit coupling, a Hubbard U or long-range dispersion forces. Here r²SCAN relaxes each crystal first and searches its magnetic orders. r²SCANh then relaxes it again on a coarser k-mesh, and its energy is corrected to the usual mesh by the change that r²SCAN shows between the two. That leaves an error of about 2 meV per atom in an insulator, and up to 20 in a metal. Where both functionals give a crystal no moments and a gap of over 0.15 eV, and r²SCAN shows that the coarser mesh displaces its structure, that is corrected in the same way."}, "structure": {"cell": {"a": 7.34, "b": 12.674, "c": 11.638, "beta": 98.73}, "sites": [["Na", "4a", 0, 0.0098, 0], ["Na", "4a", 0.1085, 0.2995, 0.6364], ["Cd", "4a", 0.1692, 0.2502, 0.2896], ["Ge", "4a", 0.0411, 0.6381, 0.512], ["Ge", "4a", 0.3566, 0.0234, 0.7637], ["S", "4a", 0.0971, 0.0552, 0.2749], ["S", "4a", 0.1113, 0.4328, 0.8469], ["S", "4a", 0.3026, 0.3419, 0.1263], ["S", "4a", 0.3503, 0.1862, 0.8157], ["S", "4a", 0.3705, 0.2798, 0.4851], ["S", "4a", 0.3904, -0.0013, 0.5753]], "relaxed_in": "r²SCANh", "starting_structure": "a measured one from the Crystallography Open Database", "before_relaxation": {"space_group": "Cc", "cell": {"a": 7.312, "b": 12.672, "c": 11.528, "beta": 98.87}, "sites": [["Na", "4a", 0, 0.0115, 0], ["Na", "4a", 0.1003, 0.3, 0.6318], ["Cd", "4a", 0.1667, 0.2487, 0.2923], ["Ge", "4a", 0.0409, 0.6372, 0.5148], ["Ge", "4a", 0.3569, 0.0246, 0.7662], ["S", "4a", 0.0958, 0.0547, 0.2756], ["S", "4a", 0.1126, 0.4341, 0.8487], ["S", "4a", 0.3017, 0.3436, 0.1314], ["S", "4a", 0.3496, 0.1869, 0.8219], ["S", "4a", 0.3713, 0.2794, 0.4874], ["S", "4a", 0.3872, 0.0006, 0.5772]]}}, "values": {"volume_Å3_per_atom": 24.32, "density_g_per_cm3": 3.08, "formation_energy_eV_per_atom": -0.837, "band_gap_eV": 3.47, "least_direct_gap_eV": 3.47, "magnetic_order": "none"}, "measured": ["Measured at an unlisted temperature: a = 7.312 Å, b = 12.672 Å, c = 11.528 Å and β = 98.87° (Li et al., Dalton Transactions, 2017; COD 7041835). The relaxed volume is 1.4% larger. In the measured cell, the relaxed fractional coordinates put every atom within 0.09 Å of its measured place."], "notes_on_the_results": {"notes": ["Relaxed Na₂CdGe₂S₆: space group Cc, 22 atoms in the primitive cell, 24.32 Å³ per atom, 3.08 g/cm³", "Neighbours: Na1 has 6 S at 2.83 to 3.27 Å. Na2 has 5 S at 2.81 to 3.02 Å. Cd has 4 S (1 at 2.53, 1 at 2.54 and 2 at 2.55 Å) [CdS₄ tetrahedron, angles 98 to 120°]. Ge1 and Ge2 have 4 S at 2.15 to 2.28 Å [GeS₄ tetrahedron, angles 98 to 115°]. S1 and S3 have 1 Ge at 2.17 to 2.18 Å, 1 Cd at 2.53 to 2.55 Å (Ge–S–Cd 96 to 106°) and 2 Na at 2.86 to 3.22 Å. S2 and S6 have 2 Ge at 2.25 to 2.28 Å (107 to 110° apart) and 2 Na at 2.87 to 3.27 Å. S4 has 1 Ge at 2.15 Å, 1 Cd at 2.54 Å (Ge–S–Cd 102°) and 1 Na at 2.91 Å. S5 has 1 Ge at 2.18 Å, 1 Cd at 2.55 Å and 2 Na at 2.81 and 2.83 Å. The shortest Cd–Ge distance is 3.52 Å, Ge–Ge 3.63 Å, Na–Ge 3.74 Å and Na–Cd 3.96 Å.", "Formation energy: −0.837 eV per atom, from bcc Na (space group Im-3m), hcp Cd (space group P6_3/mmc), Ge (space group Fd-3m) and orthorhombic S₈ (space group Fddd).", "Magnetism: no moments.", "r²SCAN had relaxed the crystal to 24.39 Å³ per atom.", "Band gap (r²SCANh): 3.47 eV, direct, at Γ. On this structure r²SCAN's gap is 2.84 eV, and direct."]}, "run_times": {"this_calculation": ["The learned potential PET-MAD, first guess at the structure, which DFT may not use (22 atoms): 12 s on 4 vCPUs (AMD EPYC).", "r²SCAN single point, 3 runs (22 atoms): from 15 s (24 k-points, spin-polarised) to 26 s (75 k-points) on 16 vCPUs, summing to 66 s.", "r²SCAN single point (22 atoms, 12 k-points): 32 s on 4 vCPUs (Intel Xeon).", "r²SCAN relaxation (22 atoms, 24 k-points, 5 steps): 24 s on 16 vCPUs (Intel Xeon).", "r²SCANh relaxation (22 atoms, 12 k-points, 6 steps): 50 s on 16 vCPUs (AMD EPYC).", "r²SCAN single point with band energies (22 atoms, 18 k-points, bands at 53 k-points): 52 s on 16 vCPUs (AMD EPYC).", "r²SCAN single point with band energies (22 atoms, 18 k-points, bands at 5 k-points): 34 s on 4 vCPUs (Intel Xeon).", "r²SCANh single point with band energies (22 atoms, 18 k-points, bands at 1 k-point): 40 s on 16 vCPUs (AMD EPYC).", "Together these used 67 vCPU-minutes."]}}